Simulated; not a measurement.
{"title": "Cl* + H* → HCl(g), at the two atoms of one dimer (Si–Cl and C–H) on Si(001)-2×1", "sort": "recombinative desorption", "process": "epitaxy on Si from the vapour, or its doping, pretreatment or contamination", "equation": "Cl* + H* → HCl(g)", "surface": "Si(001)-2×1: rows of dimers, eight to a cell. It is clean but for the reacting site. The site is the two atoms of one dimer (Si and C), of which the first bears Cl and the second H. In the equation, * marks a group on the surface.", "series": [{"series": "recombinative desorption, as the site's atoms change (reaction: Cl* + H* → HCl(g); crystal: Si; face: (001)-2×1; cover of the other sites: none; site: the two atoms of one dimer)", "what_changes": "the site's atoms", "here": "at the two atoms of one dimer (Si–Cl and C–H)"}, {"series": "recombinative desorption, as the reaction changes (crystal: Si; face: (001)-2×1; cover of the other sites: none; site: the two atoms of one dimer; site's atoms: Si and C)", "what_changes": "the reaction", "here": "Cl* + H* → HCl(g), at the two atoms of one dimer (Si–Cl and C–H)"}, {"series": "recombinative desorption, as the cover of the other sites changes (reaction: Cl* + H* → HCl(g); crystal: Si; face: (001)-2×1; at the two atoms of one dimer (Si–Cl and C–H))", "what_changes": "the cover of the other sites", "here": "none"}, {"series": "recombinative desorption, as the site changes (reaction: Cl* + H* → HCl(g); crystal: Si; face: (001)-2×1; cover of the other sites: none; site's atoms: Si and C)", "what_changes": "the site", "here": "at the two atoms of one dimer (Si–Cl and C–H)"}], "method": {"slab": "The slab has 7 atomic layers, and was built at the bulk's r²SCAN+rVV10 lattice constants. Its lowest two layers are held, as is the underside's ending of H. The top's reconstruction and cover were chosen, and weren't tested against others. For this record DFT relaxed all but the 64 held atoms of the slab's 146 (Si₁₁₁CH₃₃Cl), in a periodic cell of 15.37 by 15.37 Å at 90° (2.36 nm²) that is 25 Å high.", "dft": "Plane-wave PAW DFT in our DFT code, with a cutoff of 510 eV (around which the plane waves fade out), the single k-point (0.25, 0.25), Gaussian smearing of 0.02 eV and a dipole correction. Each gas is one molecule in a box, at the same cutoff. Structures were converged on r²SCAN+rVV10's own forces, to 0.03 eV/Å unless a doubt says otherwise, by our optimiser, in which a learned potential only chooses the next point. Each energy is then a single point with a search for lower electronic states, magnetic ones included. The values in HSE06-D3(BJ), rev-vdW-DF2 and RPBE are such single points on r²SCAN+rVV10's structures, and not those methods' own minima or saddles. RPBE has no dispersion term, so can put a state that dispersion binds, as it does a large adsorbed molecule, far too high.", "search": "Paths were searched with the potential PET-MAD (PET-MAD-S 1.6, learned from r²SCAN without spin), with D3(BJ) added. From 3 choices of reacting atoms it relaxed 95 poses with the bonds half made, tried to climb from 3 of them to saddles, and drove the bonds from 10 other starts, and found 7 paths, repeats included. One of the lowest paths was then tried in DFT. Each saddle has a negative curvature in DFT, and was followed down on both sides. A lower path, or another reaction altogether, may exist.", "zero_point_terms": "They are harmonic, from the vibrations of 8 atoms at and around the reacting bonds, with all the others held. Each is for r²SCAN+rVV10's own states, and needn't suit a method whose value is between others."}, "known_errors": ["This sort of step missed our check against measurements. Against 6 measured barriers to the desorption of H₂ from Si, Ge and diamond, and of HCl and HBr from Ge, with zero-point terms added and the lowest of our mechanisms for each, r²SCAN+rVV10 was off by 0.33 eV on average (15% of their mean size), and too high in 4. On the same structures the error was 0.34 eV (15%) in HSE06-D3(BJ), 0.43 eV (19%) in rev-vdW-DF2, 0.49 eV (21%) in RPBE. Of 8 differences over 0.3 eV between those cases, r²SCAN+rVV10 had the right sign in 8, and was off by 0.63 eV (39%) on average. Most of the references rest on desorption peaks with an assumed prefactor, and are uncertain by about 15%. The largest misses, on diamond, are each for one mechanism. ", "In 94 random steps of this kind, a second search with two to four times the tries found a path more than 0.1 eV lower, or one with no barrier, in 6, where barriers averaged 1.0 eV. Six slower ones hadn't ended, and neither search can find a mechanism that wasn't among its routes.", "On our structures, mostly of non-metals, VASP's single points repeated 133 of r²SCAN+rVV10's barriers to 0.008 eV on average (1% of their mean size), and 159 reaction energies to 0.012 eV (1%). A finer k-mesh moved such values by under 0.01 eV on average (under 1%), and by 0.17 eV at most.", "Energies are electronic ones, extrapolated to no smearing, with no zero-point, thermal or entropy terms and no spin–orbit coupling. They hold for this slab and coverage, and the slab's size wasn't varied for this case."], "reacting_bonds": {"site_and_mechanism": "the two groups join and leave", "bonds_to_form": ["Cl146–H145"], "bonds_to_break": ["C12–H145"], "pairs_that_the_search_drew_together": ["C12–Cl146"], "bonds_free_to_break_or_stay": ["Si11–Cl146"]}, "outcome": "One saddle was found on the path. The path's largest rise is from the surface before the step to the products apart.", "values": [{"quantity": "barrier", "definition": "The energy of the saddle less that of the surface before the step.", "eV": {"r²SCAN+rVV10": 2.98, "HSE06-D3(BJ)": 3.01, "rev-vdW-DF2": 2.76, "RPBE": 2.76}, "agreement": "The slab's 3 methods with dispersion span 0.25 eV, or 8% of r²SCAN+rVV10's value.", "zero_point_term_to_add_eV": {"r²SCAN+rVV10": -0.13}}, {"quantity": "reverse barrier", "definition": "The energy of the saddle less that of the path's end.", "eV": {"r²SCAN+rVV10": 0.09, "HSE06-D3(BJ)": 0.08, "rev-vdW-DF2": 0.1, "RPBE": 0.02}, "agreement": "The slab's 3 methods with dispersion span 0.02 eV.", "zero_point_term_to_add_eV": {"r²SCAN+rVV10": -0.01}}, {"quantity": "largest rise", "definition": "Each method's own largest rise from one state to a later one, between the reactants and the products, among the states that it calculated. In r²SCAN+rVV10 it's from the surface before the step to the products apart.", "eV": {"r²SCAN+rVV10": 3.15, "HSE06-D3(BJ)": 3.19, "rev-vdW-DF2": 2.9, "RPBE": 2.76}, "agreement": "The slab's 3 methods with dispersion span 0.29 eV, or 9% of r²SCAN+rVV10's value.", "zero_point_term_to_add_eV": {"r²SCAN+rVV10": -0.15}}, {"quantity": "reaction energy", "definition": "The energy of the products apart less that of the surface before the step. It's negative where the step releases energy. The surface after is the lowest of 3 relaxed forms.", "eV": {"r²SCAN+rVV10": 3.15, "HSE06-D3(BJ)": 3.19, "rev-vdW-DF2": 2.9, "RPBE": 2.59}, "agreement": "The slab's 3 methods with dispersion agree on the sign, and span 0.29 eV, or 9% of r²SCAN+rVV10's value. RPBE, without dispersion, has the same sign as r²SCAN+rVV10.", "zero_point_term_to_add_eV": {"r²SCAN+rVV10": -0.15}}, {"quantity": "reaction energy before anything leaves", "definition": "The energy of the path's end less that of the surface before the step.", "eV": {"r²SCAN+rVV10": 2.89, "HSE06-D3(BJ)": 2.93, "rev-vdW-DF2": 2.66, "RPBE": 2.73}, "agreement": "The slab's 3 methods with dispersion agree on the sign, and span 0.27 eV, or 9% of r²SCAN+rVV10's value. RPBE, without dispersion, has the same sign as r²SCAN+rVV10.", "zero_point_term_to_add_eV": {"r²SCAN+rVV10": -0.13}}, {"quantity": "desorption energy of what leaves", "definition": "The energy of the products apart less that of the path's end. It includes the surface's relaxation afterwards, and no barrier to it was searched for.", "eV": {"r²SCAN+rVV10": 0.25, "HSE06-D3(BJ)": 0.26, "rev-vdW-DF2": 0.24, "RPBE": -0.14}, "agreement": "The slab's 3 methods with dispersion agree on the sign, and span 0.02 eV, or 8% of r²SCAN+rVV10's value. RPBE, without dispersion, has the opposite sign to r²SCAN+rVV10.", "zero_point_term_to_add_eV": {"r²SCAN+rVV10": -0.03}}], "rate_constants": {"about": "log₁₀ of rates in s⁻¹ over one saddle at one site, by harmonic transition-state theory. Each takes its method's energies, and r²SCAN+rVV10's quantum vibrations of the atoms that the zero-point terms cover, with those under 50 cm⁻¹ raised to that. The spread is that of the methods with dispersion. It isn't the whole error, since tunnelling, other paths, anharmonic motion and the other atoms' entropy are left out. None is given where a barrier is too low for the theory, or from a molecule that the method binds by under 3kT. They haven't been checked against measurements, and aren't rates of growth or etching.", "tables": [{"of": "From the surface before the step over the saddle. The products lie above this saddle, so the whole step can be far slower.", "rates": [{"celsius": 400, "log10_per_second": {"r²SCAN+rVV10": -7.6, "HSE06-D3(BJ)": -7.8, "rev-vdW-DF2": -6.0, "RPBE": -6.0}, "spread_in_decades": 1.8}, {"celsius": 600, "log10_per_second": {"r²SCAN+rVV10": -2.6, "HSE06-D3(BJ)": -2.8, "rev-vdW-DF2": -1.4, "RPBE": -1.4}, "spread_in_decades": 1.4}, {"celsius": 800, "log10_per_second": {"r²SCAN+rVV10": 0.5, "HSE06-D3(BJ)": 0.4, "rev-vdW-DF2": 1.5, "RPBE": 1.5}, "spread_in_decades": 1.1}, {"celsius": 1000, "log10_per_second": {"r²SCAN+rVV10": 2.6, "HSE06-D3(BJ)": 2.5, "rev-vdW-DF2": 3.5, "RPBE": 3.5}, "spread_in_decades": 1.0}]}, {"of": "Backwards from the path's end over the saddle. The molecule can desorb instead, so this doesn't rank gases by how readily they react.", "rates": [{"celsius": 400, "log10_per_second": {"r²SCAN+rVV10": 11.9, "HSE06-D3(BJ)": 11.9, "rev-vdW-DF2": 11.7, "RPBE": null}, "spread_in_decades": 0.2}, {"celsius": 600, "log10_per_second": {"r²SCAN+rVV10": 12.0, "HSE06-D3(BJ)": 12.1, "rev-vdW-DF2": null, "RPBE": null}}]}]}, "notes": ["HSE06-D3(BJ)'s values are less sure, since the program warned of the surface before the step, the saddle, the path's end and the surface after the step (dispersion reference change)."], "states": {"about": "All of these are r²SCAN+rVV10's, unless a key names another method. An atom's number is its place in the cell, and a bonded neighbour is any atom within about 1.3 times the sum of the covalent radii, which at a saddle can be a mere contact. Energies count from the surface before the step, with any arriving gas far away. An imaginary wavenumber is from DFT's curvature along a direction that the optimiser's model gave, so its size is a lower limit. Stiff vibrations are the harmonic ones above 1300 cm⁻¹, of the atoms around the reacting bonds alone. Bader's charges are left out where their basins were doubtful, and on a slab with covalent bonds between like atoms, where their signs can mislead. Löwdin's are on another scale, and are too positive by the electrons that their orbitals miss, as their mean shows. A slab's gap and edges are those of the whole thin slab at its k-points, surface states and underside included, so they aren't the material's own. Those points omit Γ, so they can overstate even the slab's gap, and serve only to compare states. Where a molecule has no bound empty level, its LUMO is a state of its box. The dipole is the whole cell's, and is positive where its positive end is on top.", "in_order": [{"state": "the surface before the step", "is": "a minimum", "energy_eV": 0.0, "lengths_Å": {"Cl146–H145": 2.96, "C12–H145": 1.1, "C12–Cl146": 3.23, "Si11–Cl146": 2.07}, "stiff_vibrations_per_cm": [3005], "bonded_neighbours_Å": {"Si11": "C12 1.95, Cl146 2.07, Si23 2.38, Si27 2.38", "C12": "H145 1.10, Si11 1.95, Si24 1.97, Si28 1.97", "H145": "C12 1.10", "Cl146": "Si11 2.07"}, "loewdin_charges_e": {"Si11": 0.66, "C12": -0.82, "H145": 0.23, "Cl146": -0.24, "mean of all atoms": 0.04}, "gap_eV": {"r²SCAN+rVV10": 0.61, "HSE06-D3(BJ)": 0.99}, "band_edges_from_the_vacuum_eV": {"r²SCAN+rVV10": {"highest_filled": -5.35, "lowest_empty": -4.74}, "HSE06-D3(BJ)": {"highest_filled": -5.52, "lowest_empty": -4.53}}, "dipole_e_Å": -0.35}, {"state": "the path's start", "is": "a minimum", "energy_eV": 0.0, "lengths_Å": {"Cl146–H145": 2.96, "C12–H145": 1.1, "C12–Cl146": 3.24, "Si11–Cl146": 2.07}}, {"state": "the saddle", "is": "a saddle", "energy_eV": 2.98, "lengths_Å": {"Cl146–H145": 1.33, "C12–H145": 2.06, "C12–Cl146": 3.28, "Si11–Cl146": 3.05}, "angles_deg": {"C12–H145–Cl146": 150, "Si11–Cl146–H145": 51}, "imaginary_wavenumber_per_cm": 40, "stiff_vibrations_per_cm": [2245], "bonded_neighbours_Å": {"Si11": "C12 1.81, Si23 2.33, Si27 2.33", "C12": "Si11 1.81, Si28 1.89, Si24 1.89", "H145": "Cl146 1.33", "Cl146": "H145 1.33"}, "loewdin_charges_e": {"Si11": 0.57, "C12": -0.89, "H145": 0.25, "Cl146": -0.2, "mean of all atoms": 0.04}, "gap_eV": {"r²SCAN+rVV10": 0.49, "HSE06-D3(BJ)": 0.85}, "dipole_e_Å": -0.4}, {"state": "the path's end", "is": "a minimum", "energy_eV": 2.89, "lengths_Å": {"Cl146–H145": 1.34, "C12–H145": 1.87, "C12–Cl146": 3.18, "Si11–Cl146": 4.52}, "stiff_vibrations_per_cm": [2138], "bonded_neighbours_Å": {"Si11": "C12 1.80, Si23 2.33, Si27 2.33", "C12": "Si11 1.80, Si28 1.91, Si24 1.91", "H145": "Cl146 1.34", "Cl146": "H145 1.34"}, "loewdin_charges_e": {"Si11": 0.53, "C12": -0.86, "H145": 0.23, "Cl146": -0.24, "mean of all atoms": 0.04}, "gap_eV": {"r²SCAN+rVV10": 0.53, "HSE06-D3(BJ)": 0.9}, "dipole_e_Å": -0.46}, {"state": "the surface after the step", "is": "a minimum", "bonded_neighbours_Å": {"Si11": "C12 1.80, Si27 2.36, Si23 2.36", "C12": "Si11 1.80, Si28 1.87, Si24 1.87"}, "loewdin_charges_e": {"Si11": 0.49, "C12": -0.85, "mean of all atoms": 0.04}, "gap_eV": {"r²SCAN+rVV10": 0.55, "HSE06-D3(BJ)": 0.94}, "band_edges_from_the_vacuum_eV": {"r²SCAN+rVV10": {"highest_filled": -5.27, "lowest_empty": -4.72}, "HSE06-D3(BJ)": {"highest_filled": -5.44, "lowest_empty": -4.5}}, "dipole_e_Å": -0.26}, {"state": "the leaving gas", "is": "a molecule of HCl", "lengths_Å": {"Cl146–H145": 1.28}, "stiff_vibrations_per_cm": [2971], "bonded_neighbours_Å": {"H145": "Cl146 1.28", "Cl146": "H145 1.28"}, "loewdin_charges_e": {"H145": 0.28, "Cl146": -0.19, "mean of all atoms": 0.05}, "homo_lumo_gap_eV": {"r²SCAN+rVV10": 7.77, "HSE06-D3(BJ)": 8.29}}]}, "structures": {"about": "Positions in Å of the reacting groups and the atoms that hold them, with the vacuum along +z. The slab is periodic in its plane, so two bonded atoms may be printed a cell apart. The minima and saddles are r²SCAN+rVV10's.", "the path's start": "Si11 8.86 7.69 14.81; C12 10.80 7.69 14.59; Si23 7.84 5.82 13.73; Si24 11.32 5.98 13.76; Si27 7.84 9.55 13.73; Si28 11.32 9.39 13.76; H145 11.18 7.69 15.62; Cl146 8.48 7.69 16.85", "the saddle": "Si11 8.94 7.69 14.31; C12 10.75 7.69 14.34; Si23 7.82 5.73 13.72; Si24 11.34 5.98 13.77; Si27 7.82 9.64 13.72; Si28 11.34 9.39 13.77; H145 10.29 7.69 16.35; Cl146 9.39 7.70 17.33", "the path's end": "Si11 8.94 7.69 14.32; C12 10.74 7.69 14.34; Si23 7.82 5.73 13.72; Si24 11.34 5.97 13.76; Si27 7.82 9.64 13.71; Si28 11.34 9.41 13.76; H145 11.72 7.69 15.92; Cl146 12.70 7.69 16.83"}, "run_times": ["relaxations with the learned potential PET-MAD and D3(BJ) (146 atoms): 80 s on 8 vCPUs (AMD EPYC).", "r²SCAN+rVV10 relaxation in our DFT code, with the learned potential PET-MAD choosing the steps, 7 runs (144 to 146 atoms): 85 to 167 s each on 16 vCPUs (AMD EPYC).", "r²SCAN+rVV10 single point in our DFT code, with a search for lower electronic states, 11 runs (144 to 146 atoms): 167 to 585 s each on 16 vCPUs (AMD EPYC, Intel Xeon).", "search for the step's paths with the learned potential PET-MAD and D3(BJ) (146 atoms): 6,807 s on 16 vCPUs (AMD EPYC).", "r²SCAN+rVV10 search for saddles and their ends in our DFT code, with the learned potential PET-MAD choosing the steps (146 atoms): 1,326 s on 16 vCPUs (AMD EPYC).", "r²SCAN+rVV10 relaxation of a molecule in our DFT code, with the learned potential PET-MAD choosing the steps (2 atoms): 24 s on 8 vCPUs (Intel Xeon).", "r²SCAN+rVV10 single point of a molecule in our DFT code, with a search for lower electronic states (2 atoms): 26 s on 8 vCPUs (Intel Xeon).", "rev-vdW-DF2 single point of a molecule in our DFT code, with a search for lower electronic states (2 atoms): 29 s on 8 vCPUs (Intel Xeon).", "RPBE single point of a molecule in our DFT code, with a search for lower electronic states (2 atoms): 12 s on 8 vCPUs (Intel Xeon).", "HSE06-D3(BJ) single point of a molecule in our DFT code, with a search for lower electronic states (2 atoms): 28 s on 8 vCPUs (Intel Xeon).", "rev-vdW-DF2 single point in our DFT code, with a search for lower electronic states (146 atoms): 113 s on 16 vCPUs (AMD EPYC).", "RPBE single point in our DFT code, with a search for lower electronic states (146 atoms): 159 s on 16 vCPUs (Intel Xeon).", "HSE06-D3(BJ) single point in our DFT code, with a search for lower electronic states (146 atoms): 29 s on one H200.", "rev-vdW-DF2 single points on 3 structures in our DFT code, with a search for lower electronic states (146 atoms): 267 s on 16 vCPUs (AMD EPYC).", "RPBE single points on 3 structures in our DFT code, with a search for lower electronic states (146 atoms): 217 s on 16 vCPUs (AMD EPYC).", "HSE06-D3(BJ) single points on 3 structures in our DFT code, with a search for lower electronic states (146 atoms): 64 s on one H200.", "r²SCAN+rVV10 force constants by finite differences in our DFT code, 4 runs (144 to 146 atoms): 554 to 919 s each on 16 vCPUs (AMD EPYC, Intel Xeon).", "r²SCAN+rVV10 force constants by finite differences in our DFT code (2 atoms): 53 s on 8 vCPUs (Intel Xeon)."]}